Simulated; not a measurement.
{"formula": "Sr2Bi3", "space_group": "Pnna", "property": "surface energy and work function", "of": {"face": "(0 1 0)", "terminations": ["SrBi, with Bi at 1.28 Å beneath it as cut", "Bi, with Sr at 0.42 Å beneath it as cut"]}, "method": {"name": "r²SCAN+rVV10 on a slab", "program": "dft", "known_error": "In our r²SCAN tests, work functions were 0.2 eV too low on average and up to 0.7 (37 faces of 16 crystals), and five elements' mean surface energies within 21% of measurement; compounds' are untested."}, "notes": ["The surface stress is rough: in our test on one face of a metal, it went from 0.8 to 1.9 N/m with the mesh and the thickness.", "The slab's two sides differ, so its energy and stress are their means, and any pair of numbers is in the order of the terminations.", "The slab is bare and stoichiometric. A learned potential (PET-OMat) chose its cut and starting positions, from which r²SCAN+rVV10 relaxed it, with its middle held. A reconstruction may have been missed, and no other thickness was tried.", "The values leave out spin–orbit coupling."], "structure": {"cell": {"a": 15.586, "b": 6.802, "c": 6.612}, "sites": [["Sr", "4c", 0.25, 0, 0.06], ["Sr", "4d", 0.0005, 0.25, 0.25], ["Bi", "4d", 0.4278, 0.25, 0.25], ["Bi", "8e", 0.1547, 0.0623, 0.5787]], "relaxed_in": "r²SCAN+rVV10", "starting_structure": "a measured one from the Crystallography Open Database", "slab": {"atoms": 40, "thickness_A": 13.6, "surface_cell": {"a": 6.61, "b": 15.59, "gamma": 90.0}}}, "values": {"mean_surface_energy_J_per_m2": 0.59, "work_function_eV": [3.4, 3.44], "mean_tensile_surface_stress_averaged_over_directions_N_per_m": 0.4, "outer_atoms_move_out_from_slab_middle_A": [{"Sr": -0.33, "Bi": -0.04}, {"Bi": -0.05}]}, "ground_state": {"method": "r²SCAN+rVV10", "program": "dft", "energy_above_hull_meV_per_atom": 0, "magnetic_order": "none"}, "notes_on_the_results": {"notes": ["The cut breaks 13.6 Sr–Bi (3.41 to 3.58 Å), 3.9 Bi–Bi (3.30 to 3.41 Å) and 1.9 Sr–Sr (4.23 Å) bonds per nm², besides 2.9 Sr–Bi (4.20 Å) contacts, for the two new faces together.", "Another cut of this face gives 0.6 J/m².", "The remaining notes are on the crystal's structure and ground state.", "An estimate puts this formula's other structure higher. It rests on a stored DFT result in the DFT code's r²SCAN, shifted by a fit to the scale of the DFT code's r²SCAN+rVV10. Only the shift depends on a structure that a learned potential relaxed."]}, "run_times": {"this_property": ["The learned potential PET-OMat, first guess at the structure, which DFT may not use (20 atoms): 10 s on 4 vCPUs (AMD EPYC).", "The learned potential PET-OMat, screening and relaxations of candidate slabs, 3 runs (at most 112 atoms): from 62 s (1 face) to 6.5 min (13 faces) on 16 vCPUs, summing to 9.0 min.", "r²SCAN+rVV10 relaxation in a fixed cell, 5 runs (cell with vacuum): from 52 s (20 atoms, 36 k-points, 6 steps) to 2.3 min (40 atoms, 18 k-points, 7 steps) on 16 vCPUs (AMD EPYC), summing to 8.2 min.", "r²SCAN+rVV10 single point, 9 runs: from 46 s (20 atoms, 360 k-points) to 2.1 min (40 atoms, 36 k-points, cell with vacuum) on 16 vCPUs (AMD EPYC), summing to 13 min.", "r²SCAN+rVV10 single point with band energies, 2 runs (40 atoms, 36 k-points, bands at 17 k-points, cell with vacuum): 1.9 to 3.0 min each on 16 vCPUs (AMD EPYC).", "Together these used 9.3 vCPU-hours.", "These runs were for 5 cuts of its faces together."]}}